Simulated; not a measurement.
{"material": "amorphous Nb₀.₉Ti₀.₁O₂.₄₅ on GaAs", "family": "amorphous insulators on silicon, germanium and other cubic channels", "design": {"channel": "GaAs", "host": "Nb", "guest": "Ti", "share": 0.1, "nitrogen": 0}, "what": "one periodic stack of amorphous Nb₀.₉Ti₀.₁O₂.₄₅ and GaAs(001), with two interfaces", "formula": "Ga48Nb34Ti4As40O105", "method": "A stack is periodic, with two abrupt interfaces on GaAs(001), and has no native oxide, interlayer, hydrogen or fixed charge. Both of the channel's faces end in Ga. The insulator has just enough extra anions to take the electrons of the faces' cut bonds. The insulator was melted and quenched between the faces by the learned potential PET-MAD, with every mass set to 25 u, under restraints that keep the channel whole, its back bonds free of anions, the anions apart and the film unpolarised. Then r²SCAN relaxed it for up to about eight steps at one k-point, with the channel's inner planes held, and lined up the two sides by the potentials at their atoms. The insulator's edges are medians over 6 cells of the glass alone, which PET-MAD quenched and r²SCAN relaxed. They are from PBE0 with 1/ε∞ of exact exchange, in one snapshot of PET-MAD's zero-point and 300 K vibrations. The channel's edges are HSE06's at r²SCAN's lattice, with the valence edge raised as spin–orbit coupling raises r²SCAN's. The code is our DFT code, but for the channel's lattice and spin–orbit shift and the glass's ε∞, which are VASP's.", "check_against_measurements": {"summary": "This method failed its check, against internal photoemission from one group on 12 channels and photoemission from seven groups on silicon. Between channels, a change in the insulator's conduction edge over the channel's valence edge was 0.68 eV off (root mean square), where 0.5 was allowed and predicting no change gives 0.70. A change of insulator was 0.69 eV off for electrons, against 0.64, and 0.87 for holes, against 0.92. Without silica, both were about twice as far off as predicting no change. Against internal photoemission, the conduction edges of insulators other than silica lay 0.5 eV too low on silicon, on average, and 0.5 eV too high on germanium. Barriers for holes were 0.7 eV too high on average, and Al₂O₃'s and HfO₂'s on silicon 0.9 to 2.3 eV too high. Nine of the alloy channels weren't compared, SiGe among them. The channel's gap, which the barrier for electrons subtracts, is unchecked, as are the density, the permittivity and the bonds.", "properties": {}}, "caveats": ["The potential feels no long-range field, and it sets where the ions near the interface end up, and so the interface's dipole. Melting eight pairs again in r²SCAN moved their mean barriers by up to 0.7 eV, and the standard errors leave that out.", "A stack has a gap if r²SCAN gives it over 0.3 eV at its one k-point. The others are averaged in, and the mean is unsound if they are the majority.", "By our own rule, a cell is partly crystallised if its cations' strongest Bragg peak is over half a perfect crystal's. Glassy ones have 0.15 to 0.4 of it, and some lie between.", "The hybrid's gaps of these glasses can miss those of real films by about 2 eV either way. Silica's is 9.9 eV against a measured 8.9 (Afanas'ev and Stesmans, 2000)."], "this_stack": {"electron_barrier_ev": -0.054, "hole_barrier_ev": 4.223, "r2scan_gap_at_one_k_point_ev": 0.341}, "mean_of_all_stacks": {"electron_barrier_ev": 0.501, "hole_barrier_ev": 3.669, "percent_with_a_gap": 100.0}, "partly_crystallised": false, "strongest_bragg_peak_of_the_cations": 0.355, "mean_atom_of_the_channel_faces": {"bonds_to_insulator_anions": 2.0, "bonds_to_insulator_cations": 0.0, "bonds_along_the_face": 0.0, "share_with_under_four_bonds": 0.0}, "largest_force_left_ev_angstrom": 0.436, "quench_ps": 13.8, "structure_from_learned_potential": {"lattice_angstrom": [[11.336, 0.0, 0.0], [0.0, 11.336, 0.0], [0.0, 0.0, 36.934]], "sites_fractional": [["Ga", 0.9601, 0.9682, 0.3859], ["Ga", 0.2645, 0.2734, 0.3857], ["Ga", 0.0271, 0.5351, 0.3888], ["Ga", 0.2397, 0.7294, 0.3843], ["Ga", 0.5153, 0.0428, 0.3789], ["Ga", 0.728, 0.2322, 0.377], ["Ga", 0.4806, 0.4715, 0.3861], ["Ga", 0.7409, 0.7831, 0.3872], ["As", 0.1193, 0.3806, 0.3484], ["As", 0.3651, 0.1349, 0.3436], ["As", 0.1222, 0.8748, 0.3491], ["As", 0.3794, 0.6194, 0.3468], ["As", 0.619, 0.377, 0.3435], ["As", 0.8697, 0.1144, 0.3439], ["As", 0.6172, 0.8866, 0.3439], ["As", 0.864, 0.6291, 0.3518], ["Ga", 0.9988, 0.2504, 0.309], ["Ga", 0.2449, 0.9961, 0.3083], ["Ga", 0.9963, 0.748, 0.3103], ["Ga", 0.2487, 0.4979, 0.3084], ["Ga", 0.4976, 0.2504, 0.3057], ["Ga", 0.7482, 0.999, 0.3048], ["Ga", 0.4967, 0.7484, 0.3076], ["Ga", 0.7534, 0.5032, 0.3088], ["As", 0.125, 0.125, 0.2686], ["As", 0.375, 0.375, 0.2686], ["As", 0.125, 0.625, 0.2686], ["As", 0.375, 0.875, 0.2686], ["As", 0.625, 0.125, 0.2686], ["As", 0.875, 0.375, 0.2686], ["As", 0.625, 0.625, 0.2686], ["As", 0.875, 0.875, 0.2686], ["Ga", 0.0, 0.0, 0.2302], ["Ga", 0.25, 0.25, 0.2302], ["Ga", 0.0, 0.5, 0.2302], ["Ga", 0.25, 0.75, 0.2302], ["Ga", 0.5, 0.0, 0.2302], ["Ga", 0.75, 0.25, 0.2302], ["Ga", 0.5, 0.5, 0.2302], ["Ga", 0.75, 0.75, 0.2302], ["As", 0.125, 0.375, 0.1918], ["As", 0.375, 0.125, 0.1918], ["As", 0.125, 0.875, 0.1918], ["As", 0.375, 0.625, 0.1918], ["As", 0.625, 0.375, 0.1918], ["As", 0.875, 0.125, 0.1918], ["As", 0.625, 0.875, 0.1918], ["As", 0.875, 0.625, 0.1918], ["Ga", 0.0, 0.25, 0.1535], ["Ga", 0.25, 0.0, 0.1535], ["Ga", 0.0, 0.75, 0.1535], ["Ga", 0.25, 0.5, 0.1535], ["Ga", 0.5, 0.25, 0.1535], ["Ga", 0.75, 0.0, 0.1535], ["Ga", 0.5, 0.75, 0.1535], ["Ga", 0.75, 0.5, 0.1535], ["As", 0.125, 0.125, 0.1151], ["As", 0.375, 0.375, 0.1151], ["As", 0.125, 0.625, 0.1151], ["As", 0.375, 0.875, 0.1151], ["As", 0.625, 0.125, 0.1151], ["As", 0.875, 0.375, 0.1151], ["As", 0.625, 0.625, 0.1151], ["As", 0.875, 0.875, 0.1151], ["Ga", 0.9944, 0.0016, 0.0764], ["Ga", 0.2486, 0.2557, 0.0772], ["Ga", 0.001, 0.4958, 0.0773], ["Ga", 0.2548, 0.7491, 0.0769], ["Ga", 0.5014, 0.9954, 0.0758], ["Ga", 0.7536, 0.2479, 0.0756], ["Ga", 0.4971, 0.4992, 0.0763], ["Ga", 0.7475, 0.7556, 0.076], ["As", 0.1233, 0.3741, 0.0357], ["As", 0.3767, 0.1314, 0.0424], ["As", 0.1252, 0.875, 0.0418], ["As", 0.3775, 0.6271, 0.0359], ["As", 0.6242, 0.3735, 0.0405], ["As", 0.8691, 0.1173, 0.0341], ["As", 0.6218, 0.8718, 0.034], ["As", 0.8724, 0.6208, 0.0428], ["Ga", 0.0219, 0.2188, 0.9995], ["Ga", 0.2413, 0.0158, 0.008], ["Ga", 0.005, 0.7375, 0.0081], ["Ga", 0.2202, 0.5342, 0.0007], ["Ga", 0.5144, 0.2362, 0.003], ["Ga", 0.7096, 0.0227, 0.9932], ["Ga", 0.5348, 0.711, 0.9951], ["Ga", 0.7402, 0.5076, 0.0041], ["O", 0.2826, 0.3108, 0.7193], ["O", 0.3207, 0.7752, 0.6157], ["O", 0.6739, 0.2688, 0.4668], ["O", 0.9051, 0.3064, 0.8845], ["O", 0.3806, 0.3643, 0.4031], ["O", 0.2391, 0.2626, 0.927], ["O", 0.237, 0.7628, 0.9342], ["O", 0.747, 0.964, 0.9459], ["O", 0.6193, 0.6425, 0.7183], ["O", 0.4642, 0.0639, 0.8373], ["O", 0.6451, 0.608, 0.981], ["Nb", 0.48, 0.8404, 0.4413], ["Ti", 0.1432, 0.2634, 0.6951], ["O", 0.2938, 0.1724, 0.7765], ["O", 0.0973, 0.6324, 0.651], ["Ti", 0.4371, 0.5011, 0.5547], ["O", 0.8952, 0.5782, 0.7719], ["Nb", 0.3921, 0.3125, 0.7666], ["O", 0.5088, 0.9652, 0.919], ["O", 0.6587, 0.5566, 0.6541], ["O", 0.003, 0.7439, 0.9155], ["O", 0.0576, 0.7078, 0.7318], ["O", 0.2223, 0.182, 0.4236], ["O", 0.5142, 0.4256, 0.9154], ["O", 0.1166, 0.9637, 0.7463], ["Nb", 0.5413, 0.7094, 0.83], ["O", 0.7047, 0.1139, 0.8], ["Nb", 0.6087, 0.4834, 0.6974], ["O", 0.6585, 0.7033, 0.7916], ["O", 0.8181, 0.3135, 0.4089], ["O", 0.4751, 0.1721, 0.6362], ["O", 0.0042, 0.0644, 0.4217], ["Nb", 0.9049, 0.8766, 0.9305], ["Nb", 0.1521, 0.0914, 0.7798], ["O", 0.7962, 0.8432, 0.8924], ["O", 0.6779, 0.077, 0.8735], ["O", 0.2282, 0.5417, 0.7334], ["O", 0.6209, 0.5795, 0.8547], ["O", 0.9946, 0.2504, 0.9503], ["O", 0.8438, 0.7648, 0.6511], ["O", 0.9979, 0.0065, 0.9244], ["Nb", 0.5591, 0.2265, 0.6793], ["O", 0.419, 0.3214, 0.9718], ["O", 0.4656, 0.3108, 0.4744], ["O", 0.1918, 0.2652, 0.491], ["O", 0.5142, 0.27, 0.7964], ["O", 0.845, 0.4187, 0.9769], ["O", 0.4205, 0.113, 0.4957], ["O", 0.7452, 0.6567, 0.586], ["Nb", 0.0141, 0.4658, 0.6569], ["O", 0.3542, 0.5932, 0.6711], ["Nb", 0.1299, 0.6452, 0.9245], ["Nb", 0.6033, 0.434, 0.4732], ["O", 0.5464, 0.5033, 0.5157], ["O", 0.215, 0.9811, 0.8153], ["O", 0.2472, 0.0163, 0.9199], ["Nb", 0.6049, 0.1663, 0.8303], ["O", 0.9137, 0.5612, 0.6878], ["O", 0.7005, 0.3434, 0.6873], ["Nb", 0.5245, 0.9779, 0.5263], ["O", 0.492, 0.2031, 0.7219], ["O", 0.8796, 0.3502, 0.812], ["Nb", 0.8734, 0.3978, 0.7659], ["Nb", 0.2601, 0.6309, 0.632], ["O", 0.9632, 0.2462, 0.4732], ["O", 0.1351, 0.6356, 0.4053], ["O", 0.305, 0.5321, 0.5964], ["Nb", 0.878, 0.3645, 0.4517], ["Nb", 0.0898, 0.5765, 0.7602], ["O", 0.9847, 0.4668, 0.4328], ["O", 0.0512, 0.8681, 0.6778], ["O", 0.0325, 0.4134, 0.7515], ["O", 0.4764, 0.0019, 0.4281], ["O", 0.3352, 0.4244, 0.5276], ["Nb", 0.0664, 0.0169, 0.6999], ["Nb", 0.2659, 0.5117, 0.8418], ["O", 0.1042, 0.6368, 0.9818], ["Nb", 0.0115, 0.2791, 0.8471], ["O", 0.8534, 0.872, 0.4062], ["O", 0.0926, 0.177, 0.734], ["Nb", 0.4695, 0.217, 0.5864], ["O", 0.9728, 0.3071, 0.6798], ["O", 0.4378, 0.8249, 0.8043], ["Nb", 0.6375, 0.446, 0.8842], ["Nb", 0.4605, 0.808, 0.5848], ["O", 0.6157, 0.7736, 0.4231], ["Nb", 0.3705, 0.8715, 0.9344], ["O", 0.7226, 0.4736, 0.7448], ["O", 0.4711, 0.7556, 0.9512], ["O", 0.6301, 0.045, 0.4873], ["O", 0.4877, 0.3917, 0.673], ["O", 0.095, 0.1694, 0.8766], ["O", 0.3442, 0.8601, 0.8766], ["Nb", 0.1348, 0.1229, 0.9251], ["O", 0.3434, 0.9338, 0.9795], ["O", 0.651, 0.3118, 0.8559], ["Nb", 0.9559, 0.7285, 0.6886], ["O", 0.031, 0.4944, 0.9257], ["O", 0.1895, 0.606, 0.8784], ["O", 0.6975, 0.132, 0.6788], ["O", 0.5847, 0.8236, 0.8627], ["Nb", 0.7454, 0.65, 0.7517], ["O", 0.3957, 0.9425, 0.5611], ["O", 0.5651, 0.1244, 0.5589], ["O", 0.6141, 0.1404, 0.98], ["O", 0.6033, 0.8731, 0.5543], ["O", 0.138, 0.111, 0.9817], ["O", 0.152, 0.6037, 0.8042], ["Ti", 0.8311, 0.2143, 0.6948], ["Nb", 0.6569, 0.943, 0.8989], ["O", 0.1785, 0.4108, 0.6685], ["O", 0.5695, 0.7984, 0.6243], ["O", 0.4732, 0.8557, 0.4917], ["O", 0.3999, 0.6139, 0.8342], ["O", 0.3312, 0.21, 0.5603], ["O", 0.7664, 0.4681, 0.4771], ["O", 0.3474, 0.7806, 0.4207], ["O", 0.3114, 0.4086, 0.7977], ["Nb", 0.3491, 0.3825, 0.9311], ["O", 0.3298, 0.4147, 0.8763], ["Nb", 0.0996, 0.1375, 0.4557], ["O", 0.265, 0.5106, 0.9507], ["Ti", 0.3262, 0.4656, 0.703], ["O", 0.9109, 0.8276, 0.9783], ["O", 0.5591, 0.5055, 0.431], ["Nb", 0.3339, 0.263, 0.5084], ["O", 0.1606, 0.1219, 0.6713], ["Nb", 0.9135, 0.3896, 0.932], ["O", 0.1133, 0.3988, 0.8432], ["O", 0.9613, 0.4486, 0.6138], ["Nb", 0.3631, 0.9344, 0.8341], ["O", 0.5071, 0.3762, 0.5812], ["O", 0.1489, 0.026, 0.4837], ["O", 0.4569, 0.4526, 0.7358], ["O", 0.9148, 0.0712, 0.6957], ["Nb", 0.5536, 0.1561, 0.4591], ["O", 0.6097, 0.1546, 0.4059], ["O", 0.8322, 0.255, 0.7412], ["O", 0.0366, 0.164, 0.8066], ["O", 0.4518, 0.6694, 0.5604], ["O", 0.8351, 0.7606, 0.7249], ["Nb", 0.7065, 0.6977, 0.6287], ["O", 0.7696, 0.4684, 0.9112]]}, "structure_after_r2scan": {"lattice_angstrom": [[11.336, 0.0, 0.0], [0.0, 11.336, 0.0], [0.0, 0.0, 36.934]], "sites_fractional": [["Ga", 0.9681, 0.9615, 0.3904], ["Ga", 0.2606, 0.2749, 0.3799], ["Ga", 0.025, 0.5376, 0.3869], ["Ga", 0.2402, 0.725, 0.3821], ["Ga", 0.5183, 0.0363, 0.3771], ["Ga", 0.7263, 0.2299, 0.3764], ["Ga", 0.4754, 0.4647, 0.3858], ["Ga", 0.7458, 0.7779, 0.3841], ["As", 0.1157, 0.3851, 0.3462], ["As", 0.3664, 0.1303, 0.3428], ["As", 0.1232, 0.8748, 0.3495], ["As", 0.3811, 0.6162, 0.346], ["As", 0.6182, 0.3755, 0.3435], ["As", 0.8775, 0.1135, 0.3474], ["As", 0.6205, 0.8849, 0.3422], ["As", 0.865, 0.628, 0.35], ["Ga", 0.9978, 0.2495, 0.3086], ["Ga", 0.244, 0.9948, 0.3076], ["Ga", 0.9972, 0.7492, 0.3097], ["Ga", 0.2492, 0.4989, 0.3071], ["Ga", 0.4975, 0.2495, 0.3054], ["Ga", 0.7537, 0.0026, 0.3056], ["Ga", 0.497, 0.7476, 0.307], ["Ga", 0.752, 0.5018, 0.308], ["As", 0.125, 0.125, 0.2686], ["As", 0.375, 0.375, 0.2686], ["As", 0.125, 0.625, 0.2686], ["As", 0.375, 0.875, 0.2686], ["As", 0.625, 0.125, 0.2686], ["As", 0.875, 0.375, 0.2686], ["As", 0.625, 0.625, 0.2686], ["As", 0.875, 0.875, 0.2686], ["Ga", 0.0, 0.0, 0.2302], ["Ga", 0.25, 0.25, 0.2302], ["Ga", 0.0, 0.5, 0.2302], ["Ga", 0.25, 0.75, 0.2302], ["Ga", 0.5, 0.0, 0.2302], ["Ga", 0.75, 0.25, 0.2302], ["Ga", 0.5, 0.5, 0.2302], ["Ga", 0.75, 0.75, 0.2302], ["As", 0.125, 0.375, 0.1918], ["As", 0.375, 0.125, 0.1918], ["As", 0.125, 0.875, 0.1918], ["As", 0.375, 0.625, 0.1918], ["As", 0.625, 0.375, 0.1918], ["As", 0.875, 0.125, 0.1918], ["As", 0.625, 0.875, 0.1918], ["As", 0.875, 0.625, 0.1918], ["Ga", 0.0, 0.25, 0.1535], ["Ga", 0.25, 0.0, 0.1535], ["Ga", 0.0, 0.75, 0.1535], ["Ga", 0.25, 0.5, 0.1535], ["Ga", 0.5, 0.25, 0.1535], ["Ga", 0.75, 0.0, 0.1535], ["Ga", 0.5, 0.75, 0.1535], ["Ga", 0.75, 0.5, 0.1535], ["As", 0.125, 0.125, 0.1151], ["As", 0.375, 0.375, 0.1151], ["As", 0.125, 0.625, 0.1151], ["As", 0.375, 0.875, 0.1151], ["As", 0.625, 0.125, 0.1151], ["As", 0.875, 0.375, 0.1151], ["As", 0.625, 0.625, 0.1151], ["As", 0.875, 0.875, 0.1151], ["Ga", 0.996, 0.9997, 0.0766], ["Ga", 0.2504, 0.2539, 0.0771], ["Ga", 0.0031, 0.4935, 0.0773], ["Ga", 0.257, 0.7468, 0.077], ["Ga", 0.5034, 0.9936, 0.0761], ["Ga", 0.7549, 0.2466, 0.0759], ["Ga", 0.4986, 0.4981, 0.0763], ["Ga", 0.7488, 0.7545, 0.0762], ["As", 0.1258, 0.372, 0.0347], ["As", 0.3802, 0.1297, 0.0418], ["As", 0.1272, 0.8725, 0.0415], ["As", 0.3806, 0.6263, 0.035], ["As", 0.6274, 0.3728, 0.04], ["As", 0.8713, 0.1152, 0.0336], ["As", 0.6243, 0.8704, 0.0332], ["As", 0.8747, 0.6191, 0.0426], ["Ga", 0.0261, 0.2145, 0.9995], ["Ga", 0.2462, 0.0107, 0.0083], ["Ga", 0.0085, 0.7343, 0.008], ["Ga", 0.2248, 0.5305, 0.0002], ["Ga", 0.5193, 0.2339, 0.003], ["Ga", 0.7129, 0.0233, 0.9932], ["Ga", 0.5408, 0.7078, 0.9948], ["Ga", 0.7442, 0.5064, 0.0037], ["O", 0.288, 0.2877, 0.7166], ["O", 0.3216, 0.7556, 0.612], ["O", 0.6724, 0.253, 0.4678], ["O", 0.9177, 0.3024, 0.8829], ["O", 0.3736, 0.3573, 0.4018], ["O", 0.2413, 0.2573, 0.9277], ["O", 0.2476, 0.7539, 0.9313], ["O", 0.7523, 0.965, 0.9447], ["O", 0.6242, 0.6236, 0.721], ["O", 0.4761, 0.0491, 0.8324], ["O", 0.6495, 0.6047, 0.9793], ["Nb", 0.4873, 0.8219, 0.4377], ["Ti", 0.1462, 0.2431, 0.6948], ["O", 0.2913, 0.1615, 0.7755], ["O", 0.0971, 0.615, 0.6482], ["Ti", 0.4196, 0.4675, 0.5533], ["O", 0.9083, 0.5605, 0.7693], ["Nb", 0.3949, 0.2974, 0.7654], ["O", 0.5124, 0.9645, 0.9168], ["O", 0.6464, 0.5374, 0.6569], ["O", 0.0106, 0.7394, 0.9149], ["O", 0.0656, 0.6847, 0.7267], ["O", 0.1853, 0.1831, 0.4142], ["O", 0.5167, 0.4129, 0.9132], ["O", 0.1129, 0.9452, 0.7452], ["Nb", 0.5516, 0.6962, 0.8304], ["O", 0.7201, 0.1018, 0.7974], ["Nb", 0.6068, 0.4629, 0.7011], ["O", 0.6744, 0.694, 0.7924], ["O", 0.8075, 0.3204, 0.409], ["O", 0.4688, 0.1489, 0.6333], ["O", 0.0219, 0.0224, 0.4341], ["Nb", 0.9082, 0.8707, 0.9301], ["Nb", 0.1543, 0.0725, 0.7793], ["O", 0.7978, 0.8324, 0.893], ["O", 0.6872, 0.064, 0.8704], ["O", 0.2373, 0.5189, 0.7298], ["O", 0.6318, 0.565, 0.8536], ["O", 0.9975, 0.2422, 0.9496], ["O", 0.844, 0.7333, 0.6473], ["O", 0.0032, 0.9998, 0.9235], ["Nb", 0.5576, 0.2099, 0.6743], ["O", 0.4225, 0.3202, 0.9717], ["O", 0.4597, 0.278, 0.4731], ["O", 0.2037, 0.299, 0.476], ["O", 0.5236, 0.249, 0.791], ["O", 0.8519, 0.4183, 0.9762], ["O", 0.4302, 0.0777, 0.4917], ["O", 0.7287, 0.6076, 0.5865], ["Nb", 0.0188, 0.4457, 0.6536], ["O", 0.3568, 0.5719, 0.6671], ["Nb", 0.1346, 0.6395, 0.9247], ["Nb", 0.5923, 0.4123, 0.4733], ["O", 0.5332, 0.4742, 0.5157], ["O", 0.2262, 0.9615, 0.8117], ["O", 0.2537, 0.011, 0.9196], ["Nb", 0.6162, 0.1511, 0.8269], ["O", 0.918, 0.5377, 0.6847], ["O", 0.6984, 0.3282, 0.6891], ["Nb", 0.5308, 0.9558, 0.5221], ["O", 0.4981, 0.1726, 0.7165], ["O", 0.8906, 0.3324, 0.8095], ["Nb", 0.8827, 0.3794, 0.7636], ["Nb", 0.26, 0.6166, 0.6289], ["O", 0.9664, 0.2478, 0.4687], ["O", 0.1344, 0.6345, 0.4038], ["O", 0.2952, 0.5136, 0.5935], ["Nb", 0.8725, 0.3717, 0.4505], ["Nb", 0.0986, 0.5584, 0.757], ["O", 0.9725, 0.4781, 0.4316], ["O", 0.0453, 0.8529, 0.6753], ["O", 0.0414, 0.3953, 0.7473], ["O", 0.4848, 0.9849, 0.4256], ["O", 0.3245, 0.3812, 0.5286], ["Nb", 0.0639, 0.9988, 0.6992], ["Nb", 0.2709, 0.5032, 0.842], ["O", 0.1088, 0.6352, 0.9803], ["Nb", 0.0221, 0.2675, 0.8464], ["O", 0.8511, 0.8696, 0.4059], ["O", 0.0926, 0.1592, 0.7329], ["Nb", 0.4586, 0.1865, 0.5825], ["O", 0.9752, 0.2872, 0.6761], ["O", 0.4481, 0.8068, 0.8029], ["Nb", 0.641, 0.4299, 0.8824], ["Nb", 0.4649, 0.7825, 0.5789], ["O", 0.6185, 0.7527, 0.4181], ["Nb", 0.377, 0.867, 0.9339], ["O", 0.7299, 0.4587, 0.746], ["O", 0.4824, 0.7554, 0.9499], ["O", 0.6424, 0.0234, 0.4859], ["O", 0.4864, 0.3704, 0.6715], ["O", 0.1061, 0.1617, 0.8759], ["O", 0.3511, 0.8565, 0.8754], ["Nb", 0.1401, 0.1154, 0.9256], ["O", 0.3454, 0.9269, 0.9787], ["O", 0.6531, 0.2984, 0.8527], ["Nb", 0.9587, 0.7069, 0.6842], ["O", 0.0345, 0.4896, 0.9249], ["O", 0.1919, 0.5946, 0.8772], ["O", 0.7069, 0.1273, 0.6694], ["O", 0.5872, 0.8115, 0.8629], ["Nb", 0.755, 0.635, 0.7522], ["O", 0.3969, 0.9139, 0.555], ["O", 0.5638, 0.1002, 0.5561], ["O", 0.6168, 0.139, 0.9783], ["O", 0.6057, 0.848, 0.5522], ["O", 0.142, 0.1053, 0.9812], ["O", 0.1646, 0.5894, 0.8001], ["Ti", 0.8338, 0.2005, 0.6913], ["Nb", 0.6621, 0.9377, 0.8991], ["O", 0.1839, 0.3905, 0.6661], ["O", 0.5687, 0.7691, 0.6208], ["O", 0.4873, 0.831, 0.4884], ["O", 0.4086, 0.6027, 0.835], ["O", 0.3235, 0.1739, 0.5565], ["O", 0.7543, 0.4583, 0.4771], ["O", 0.3502, 0.7703, 0.4186], ["O", 0.3261, 0.3973, 0.7966], ["Nb", 0.3522, 0.3763, 0.9311], ["O", 0.3325, 0.4022, 0.8751], ["Nb", 0.0997, 0.1478, 0.4546], ["O", 0.2693, 0.5071, 0.9498], ["Ti", 0.3262, 0.4424, 0.6973], ["O", 0.9124, 0.8197, 0.9771], ["O", 0.5459, 0.4898, 0.4327], ["Nb", 0.3116, 0.2224, 0.5012], ["O", 0.159, 0.1022, 0.6704], ["Nb", 0.9192, 0.3822, 0.9322], ["O", 0.1246, 0.3861, 0.8389], ["O", 0.9671, 0.4299, 0.6107], ["Nb", 0.3747, 0.9195, 0.8317], ["O", 0.4935, 0.3465, 0.5804], ["O", 0.1986, 0.0887, 0.4921], ["O", 0.4629, 0.4327, 0.7337], ["O", 0.9131, 0.0549, 0.6956], ["Nb", 0.56, 0.1344, 0.4583], ["O", 0.6108, 0.1468, 0.4047], ["O", 0.8387, 0.241, 0.7384], ["O", 0.0414, 0.1432, 0.8067], ["O", 0.4429, 0.6446, 0.5563], ["O", 0.8422, 0.7384, 0.7221], ["Nb", 0.6994, 0.6665, 0.6278], ["O", 0.7708, 0.4473, 0.9103]]}, "definitions": "The barrier for holes is the channel's valence edge less the insulator's, and that for electrons is the insulator's conduction edge less the channel's. By our own rule, the glass's valence edge passes over one filled level for every 20 anions, which in oxides usually puts it 0.2 to 0.7 eV under the highest, and with nitrogen can put it further. Its conduction edge passes over up to as many empty levels that are spread over fewer than ten atoms.", "run_times": ["r²SCAN and HSE06 on the channel's crystal in our DFT code (8 atoms): 46 s on 16 vCPUs (Intel Xeon).", "melt, quench and vibrations of the glass with PET-MAD, 6 runs (100 atoms): 1,045 to 1,788 s each on 4 vCPUs (Intel Xeon).", "r²SCAN relaxation of the glass in our DFT code, 6 runs (100 atoms): 202 to 709 s each on 16 vCPUs (AMD EPYC, Intel Xeon).", "levels of the glass in our DFT code, once with HSE06 and twice with dielectric-dependent PBE0, 6 runs (100 atoms): 362 to 829 s each on 16 vCPUs (AMD EPYC, Intel Xeon).", "melt and quench of the insulator on the channel with PET-MAD, 10 runs (231 atoms): 1,111 to 4,476 s each on 16 vCPUs (AMD EPYC).", "r²SCAN relaxation of the stack in our DFT code, 10 runs (231 atoms): 419 to 980 s each on 16 vCPUs (AMD EPYC, Intel Xeon)."]}